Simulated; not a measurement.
{"formula": "Ba2SrSnSe4", "space_group": "P2/m", "property": "surface energy and band edges", "of": {"face": "(1 1 1)", "termination": "Ba2SrSnSe4, with Ba2SrSnSe4 at 3.19 Å beneath it as cut"}, "method": {"name": "r²SCAN+rVV10 on a slab, with HSE06 for the band edges that are marked so", "program": "dft", "known_error": "In our tests on ten faces, ionisation energies were on average 0.4 eV off in HSE06 and 0.8 in r²SCAN, and up to 1.1 and 1.7 too low (MgO), and seven faces' affinities 0.3 and 0.4 eV off on average, and up to 0.9 and 1.2; the surface energy is untested."}, "notes": ["The cut breaks 4.9 Ba–Se (3.25 to 3.27 Å), 2.5 Sn–Se (3.11 Å) and 2.5 Sr–Se (3.13 Å) bonds per nm², for the two new faces together.", "The slab is bare and stoichiometric. A learned potential (PET-OMat) chose its cut and starting positions, from which r²SCAN+rVV10 relaxed it, with its middle held. A reconstruction may have been missed.", "The values leave out spin–orbit coupling.", "The remaining notes are on the crystal's structure and ground state.", "The gap in r²SCAN+rVV10 is typically 20 to 30% too narrow, by our tests."], "values": {"surface_energy_J_per_m2": 0.39, "ionisation_energy_eV": 4.09, "electron_affinity_eV": 2.15, "ionisation_energy_hse06_eV": 4.28, "electron_affinity_hse06_eV": 1.93, "gap_at_face_eV": 1.94, "tensile_surface_stress_averaged_over_directions_N_per_m": 0.3, "outer_atoms_move_out_from_slab_middle_A": {"Se": -0.04, "Sr": -0.11, "Ba": 0.05, "Sn": -0.21}}, "structure": {"cell": {"a": 7.795, "b": 4.507, "c": 7.82, "beta": 109.43}, "sites": [["Ba", "1a", 0, 0, 0], ["Ba", "1f", 0, 0.5, 0.5], ["Sr", "1e", 0.5, 0.5, 0], ["Sn", "1g", 0.5, 0, 0.5], ["Se", "2m", 0.266, 0, 0.7531], ["Se", "2n", 0.2672, 0.5, 0.2577]], "relaxed_in": "r²SCAN+rVV10", "starting_structure": "a calculated one from the Alexandria database", "slab": {"atoms": 48, "thickness_A": 19.1, "surface_cell": {"a": 9.0, "b": 9.03, "gamma": 90.0}}}, "ground_state": {"method": "r²SCAN+rVV10", "program": "dft", "energy_above_hull_meV_per_atom": 61, "magnetic_order": "none"}, "run_times": {"this_property": ["The learned potential PET-OMat, first guess at the structure, which DFT may not use (8 atoms): 12 s on 4 vCPUs (AMD EPYC).", "The learned potential PET-OMat, screening and relaxations of candidate slabs, 3 runs (at most 128 atoms): from 59 s (1 face) to 2.1 min (14 faces) on 16 vCPUs, summing to 4.5 min.", "r²SCAN+rVV10 relaxation in a fixed cell, 6 runs (cell with vacuum): from 28 s (16 atoms, 8 k-points, 4 steps) to 3.4 min (48 atoms, 6 k-points, 7 steps) on 16 vCPUs (Intel Xeon), summing to 7.1 min.", "r²SCAN+rVV10 single point, 8 runs (cell with vacuum): from 15 s (32 atoms, 4 k-points) to 53 s (48 atoms, 9 k-points) on 16 vCPUs (Intel Xeon), summing to 4.0 min.", "r²SCAN+rVV10 single point, 5 runs: from 12 s (8 atoms, 60 k-points) to 51 s (16 atoms, 15 k-points, cell with vacuum) on 4 vCPUs (Intel Xeon), summing to 2.5 min.", "r²SCAN+rVV10 single point with band energies, 3 runs (cell with vacuum): from 69 s (24 atoms, 15 k-points, bands at 18 k-points) to 2.5 min (48 atoms, 9 k-points, bands at 14 k-points) on 16 vCPUs (Intel Xeon), summing to 5.5 min.", "r²SCAN+rVV10 single point with band energies (8 atoms, 45 k-points, bands at 1 k-point): 18 s on 4 vCPUs (Intel Xeon).", "HSE06 single point with band energies (8 atoms, 45 k-points, bands at 6 k-points): 26 s on 16 vCPUs (Intel Xeon).", "HSE06 single point, 3 runs (cell with vacuum): from 57 s (16 atoms, 6 k-points) to 2.9 min (32 atoms, 4 k-points) on 16 vCPUs (Intel Xeon), summing to 5.1 min.", "Together these used 7.3 vCPU-hours.", "These runs were for 3 cuts of its faces together."]}}